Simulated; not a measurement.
{"series": "Exchange of OiPr in M(OiPr)2 with NH3, in the gas", "what_changes": "the central atom, M", "about": "These values are gathered from the members' own records, and the series may have further members that aren't given here. A pair of members is compared in the methods that have both. The methods disagree on it if two put it in opposite orders, each by more than any stated margin, and it's otherwise too close to tell if one is within that margin. Signs are counted likewise. A percentage is null where the mean size is within the margin. Agreement between methods doesn't show that they're right.", "quantities": [{"quantity": "the reaction's enthalpy at 298 K, in kJ/mol", "methods_and_checks": ["Single points, in Gaussian bases, on PBE0-D3(BJ) structures, with shared vibrational and spin–orbit terms. CCSD(T) is in a triple-zeta basis, with MP2's correction to quadruple zeta. A member may never have been made. The check that follows covers only the members that are marked as within it. On 30 measured exchange enthalpies (nearly all the mean, per ligand, of replacing all of a centre's halides, methyls or hydrides with HF or water), ωB97M-V is off by a mean of 5 kJ/mol (11%), and passes the marks that were set beforehand."], "members": [{"member": "Mg(OiPr)2", "ωB97M-V": 57.3, "PBE0-D3(BJ)": 58.2, "r²SCAN-D4": 61.8, "ωB97M(2)": 58.2, "CCSD(T)": 62.6}, {"member": "Zn(OiPr)2", "ωB97M-V": 17.4, "PBE0-D3(BJ)": 17.9, "r²SCAN-D4": 22.7, "ωB97M(2)": 20.3, "CCSD(T)": 22.5}, {"member": "Se(OiPr)2", "ωB97M-V": -1.0, "PBE0-D3(BJ)": -5.1, "r²SCAN-D4": 1.2, "ωB97M(2)": 3.0, "CCSD(T)": 1.7}, {"member": "Te(OiPr)2", "ωB97M-V": 11.4, "PBE0-D3(BJ)": 8.0, "r²SCAN-D4": 14.0, "ωB97M(2)": 15.4, "CCSD(T)": 14.5}], "agreement": {"margin": 4.0, "all methods": {"on_each_member's_sign": {"agree": 3, "disagree": 0, "too_close_to_tell": 1}, "on_each_pair's_order": {"agree": 6, "disagree": 0}}, "PBE0-D3(BJ) against ωB97M-V": {"on_each_member's_sign": {"agree": 3, "disagree": 0, "too_close_to_tell": 1}, "on_each_pair's_order": {"agree": 6, "disagree": 0}, "mean_difference": -1.52, "mean_absolute_difference_as_percent_of_the_mean_size": 10.2, "mean_absolute_difference_in_changes_between_members_as_percent_of_their_mean_size": 10.4}, "r²SCAN-D4 against ωB97M-V": {"on_each_member's_sign": {"agree": 3, "disagree": 0, "too_close_to_tell": 1}, "on_each_pair's_order": {"agree": 6, "disagree": 0}, "mean_difference": 3.65, "mean_absolute_difference_as_percent_of_the_mean_size": 16.8, "mean_absolute_difference_in_changes_between_members_as_percent_of_their_mean_size": 6.2}, "ωB97M(2) against ωB97M-V": {"on_each_member's_sign": {"agree": 3, "disagree": 0, "too_close_to_tell": 1}, "on_each_pair's_order": {"agree": 6, "disagree": 0}, "mean_difference": 2.95, "mean_absolute_difference_as_percent_of_the_mean_size": 13.5, "mean_absolute_difference_in_changes_between_members_as_percent_of_their_mean_size": 5.7}, "CCSD(T) against ωB97M-V": {"on_each_member's_sign": {"agree": 3, "disagree": 0, "too_close_to_tell": 1}, "on_each_pair's_order": {"agree": 6, "disagree": 0}, "mean_difference": 4.05, "mean_absolute_difference_as_percent_of_the_mean_size": 18.6, "mean_absolute_difference_in_changes_between_members_as_percent_of_their_mean_size": 5.4}}}, {"quantity": "the saddle point's enthalpy over the separate reactants at 298 K, in kJ/mol", "methods_and_checks": ["Single points, in Gaussian bases, on PBE0-D3(BJ) structures, with shared vibrational and spin–orbit terms. CCSD(T) is in a triple-zeta basis, with MP2's correction to quadruple zeta. A member may never have been made. The check that follows covers only the members that are marked as within it. A check on 9 measured activation energies (of β-hydride elimination from alkyls of B, Al and Ga, and of the decay of SiH4, Si2H6 and GeH4) missed its marks, as only 5 gave a saddle in PBE0. With ωB97M-V added for such saddles, 9 of the same cases give one, and ωB97M-V is off by a mean of 10 kJ/mol (6.3%), and most on Si2H6, whose saddle lies under its products. Its changes between like molecules are 83% off, and too few are clear for a verdict. Any complex of the two reactants isn't calculated here. Where a Lewis acid meets a base such as NH3 or H2O, the barrier from their complex can be higher by 100 kJ/mol or more."], "members": [{"member": "Mg(OiPr)2", "note": "The saddle lies below the separate reactants, which first bind to each other. In enthalpy the saddle lies below the separate products, so parting those takes more than this barrier.", "ωB97M-V": -36.4, "PBE0-D3(BJ)": -46.1, "r²SCAN-D4": -45.9, "ωB97M(2)": -35.7, "CCSD(T)": -35.0}, {"member": "Zn(OiPr)2", "note": "The saddle lies below the separate reactants, which first bind to each other. In enthalpy the saddle lies below the separate products, so parting those takes more than this barrier.", "ωB97M-V": -3.6, "PBE0-D3(BJ)": -10.9, "r²SCAN-D4": -8.7, "ωB97M(2)": -0.3, "CCSD(T)": -7.5}, {"member": "Se(OiPr)2", "note": "PBE0-D3(BJ) gave no saddle here that could be followed down to both sides, so for this barrier the structures and vibrations of the saddle and the reactants are ωB97M-V's.", "ωB97M-V": 140.4, "PBE0-D3(BJ)": 125.3, "r²SCAN-D4": 118.2, "ωB97M(2)": 144.1, "CCSD(T)": 142.5}, {"member": "Te(OiPr)2", "ωB97M-V": 80.2, "PBE0-D3(BJ)": 67.4, "r²SCAN-D4": 64.7, "ωB97M(2)": 84.5, "CCSD(T)": 81.9}], "agreement": {"margin": 4.0, "all methods": {"on_each_member's_sign": {"agree": 3, "disagree": 0, "too_close_to_tell": 1}, "on_each_pair's_order": {"agree": 6, "disagree": 0}}, "PBE0-D3(BJ) against ωB97M-V": {"on_each_member's_sign": {"agree": 3, "disagree": 0, "too_close_to_tell": 1}, "on_each_pair's_order": {"agree": 6, "disagree": 0}, "mean_difference": -11.2, "mean_absolute_difference_as_percent_of_the_mean_size": 17.2, "mean_absolute_difference_in_changes_between_members_as_percent_of_their_mean_size": 4.3}, "r²SCAN-D4 against ωB97M-V": {"on_each_member's_sign": {"agree": 3, "disagree": 0, "too_close_to_tell": 1}, "on_each_pair's_order": {"agree": 6, "disagree": 0}, "mean_difference": -13.1, "mean_absolute_difference_as_percent_of_the_mean_size": 20.1, "mean_absolute_difference_in_changes_between_members_as_percent_of_their_mean_size": 9.3}, "ωB97M(2) against ωB97M-V": {"on_each_member's_sign": {"agree": 3, "disagree": 0, "too_close_to_tell": 1}, "on_each_pair's_order": {"agree": 6, "disagree": 0}, "mean_difference": 3.0, "mean_absolute_difference_as_percent_of_the_mean_size": 4.6, "mean_absolute_difference_in_changes_between_members_as_percent_of_their_mean_size": 1.8}, "CCSD(T) against ωB97M-V": {"on_each_member's_sign": {"agree": 3, "disagree": 0, "too_close_to_tell": 1}, "on_each_pair's_order": {"agree": 6, "disagree": 0}, "mean_difference": 0.325, "mean_absolute_difference_as_percent_of_the_mean_size": 3.5, "mean_absolute_difference_in_changes_between_members_as_percent_of_their_mean_size": 3.0}}}]}